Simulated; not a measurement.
{"material": "Au(111) on Mg₂SiO₄(100) (olivine structure)", "family": "metal films on oxides and halides", "design": {"metal": "Au(111)", "substrate": "Mg2SiO4(100)"}, "interface": "Au(111) on Mg₂SiO₄(100) (olivine structure)", "metal_structure": "fcc", "model": "A clean film on a clean face, at 0 K. It is strained to a common cell with at least six of its atoms to a layer, and never to a smaller one or a multiple of that, even where the two lattices match, so it usually meets the face at many different sites. The work of adhesion is the work to part them, or twice the metal's surface energy if that is less. The contact angle follows from it by the Young–Dupré equation.", "method": "r²SCAN+rVV10 with PAW at 450 eV, in the DFT code. The learned potential PET-MAD searched for the face's reconstruction and the film's placing, and DFT relaxed the lowest that it found, with the ceramic's lower half held and the film's outer layers rigid. There is no dipole correction. Each material's crystal and surface energy, and an insulator's band edges, were calculated once beforehand, and aren't among this design's timed runs.", "check_against_measurements": {"summary": "The work of adhesion was compared with published wetting, mostly read at second hand (Harding 1970, Ogino 1973, Li 1992, Gladkikh 2015, and others). Nearly all is of liquid drops, whose works were divided by 0.78, the median ratio of the liquids' measured tensions to the calculated surface energies. On 46 pairs, changes were 0.73 J/m² off, against 0.84 for predicting none, but changes of substrate alone were no better than predicting none, and Fe, Co and Ni on silica came out about 1 J/m² too low. So the least change is supported only for a change of metal. A single contact angle, fitted to all pairs, does better, at 0.60. Pairs that reacted in the laboratory were left out, though some are allowed here, such as Ti on MgO. The angle was not scored, and the height and the barrier are unchecked. Three pairs that were found later, on Y₂O₃ and BaTiO₃, were missed by 0.4 to 0.6 J/m², and leave those figures nearly as they are. Only 16 of the listed crystals were compared, so the rest are unchecked, as are films of Sb, Bi and compounds.", "properties": {"work of adhesion": {"bar": "missed, with an error in a change of 0.73 J/m² where at most 0.45 was allowed, and 73% of signs right where 80% were needed", "least_change_taken_as_resolved": "0.8 J/m²"}}, "failed": {"a work of adhesion's change between two substrates": "an error in a change of 0.68 J/m², against a bar of 0.45 and 0.60 for predicting no change"}}, "work_of_adhesion_J_per_m2": 0.75, "work_to_part_J_per_m2": 0.75, "work_to_part_before_sides_relax_J_per_m2": 0.83, "work_to_part_by_PET_MAD_J_per_m2": 0.44, "given_back_as_sides_relax_J_per_m2": {"film": 0.02, "ceramic": 0.05}, "contact_angle_degrees": 113, "metal_surface_energy_J_per_m2": 1.22, "ceramic_surface_energy_mean_of_both_faces_J_per_m2": 1.37, "first_layer_above_highest_ceramic_atom_angstrom": 2.37, "first_layer_to_nearest_ceramic_atom": {"Au–Mg": {"least_angstrom": 2.65, "mean_angstrom": 3.2, "film_atoms": 15, "film_atoms_near_the_least": 6, "near_means_within_angstrom": 0.35}, "Au–O": {"least_angstrom": 2.54, "mean_angstrom": 3.11, "film_atoms": 15, "film_atoms_near_the_least": 5, "near_means_within_angstrom": 0.35}, "Au–Si": {"least_angstrom": 3.41, "mean_angstrom": 3.99, "film_atoms": 15, "film_atoms_near_the_least": 6, "near_means_within_angstrom": 0.35}}, "in_the_top_angstrom_of_a_cell_of_the_bare_face": "1 Mg, 2 O and 1 Si", "area_angstrom2": 113.0, "film_principal_strains": [0.0526, -0.017], "angle_as_laid_between_film_shortest_in_plane_bond_and_face_shortest_repeat_degrees": 7.9, "k_mesh": [4, 2, 1], "electron_barrier_with_HSE06_edges_eV": 4.42, "ceramic_HSE06_gap_on_its_mesh_eV": 6.75, "barrier_range_over_the_middle_atoms_eV": 0.33, "barrier_definition": "The bulk's HSE06 conduction edge, lined up on the electrostatic potential at the slab's middle atoms, less the slab's r²SCAN+rVV10 Fermi level. The range is the span of those atoms' line-ups. That span is between single sites of a thin, relaxed slab, and isn't the mean's error. In 173 test designs the innermost atoms alone moved the mean by at most about 0.25 eV.", "bulk_HSE06_and_r2SCAN_edges_seconds_on_16_CPUs": 66, "crystals": ["Mg₂SiO₄ is indexed in Pnma, with a = 10.146 Å, b = 5.956 Å, c = 4.743 Å, as DFT relaxed it. It started from the Crystallography Open Database's entry 9014297, which PET-MAD relaxed first."], "structure_relaxed_by_PET_MAD": {"cell_angstrom": [[-5.956, 4.743, 0.0], [-11.911, -9.486, 0.0], [0.0, 0.0, 29.579]], "elements": ["Mg", "Mg", "Mg", "Mg", "O", "O", "O", "O", "O", "O", "O", "O", "Si", "Si", "Si", "Si", "O", "O", "O", "O", "O", "O", "O", "O", "Mg", "Mg", "Mg", "Mg", "Mg", "Mg", "Mg", "Mg", "O", "O", "O", "O", "O", "O", "O", "O", "Si", "Si", "Si", "Si", "O", "O", "O", "O", "O", "O", "O", "O", "Mg", "Mg", "Mg", "Mg", "Mg", "Mg", "Mg", "Mg", "O", "O", "O", "O", "O", "O", "O", "O", "Si", "Si", "Si", "Si", "O", "O", "O", "O", "O", "O", "O", "O", "Mg", "Mg", "Mg", "Mg", "Mg", "Mg", "Mg", "Mg", "O", "O", "O", "O", "O", "O", "O", "O", "Si", "Si", "Si", "Si", "O", "O", "O", "O", "O", "O", "O", "O", "Mg", "Mg", "Mg", "Mg", "Au", "Au", "Au", "Au", "Au", "Au", "Au", "Au", "Au", "Au", "Au", "Au", "Au", "Au", "Au", "Au", "Au", "Au", "Au", "Au", "Au", "Au", "Au", "Au", "Au", "Au", "Au", "Au", "Au", "Au", "Au", "Au", "Au", "Au", "Au", "Au", "Au", "Au", "Au", "Au", "Au", "Au", "Au", "Au", "Au", "Au", "Au", "Au", "Au", "Au", "Au", "Au", "Au", "Au", "Au", "Au", "Au", "Au", "Au", "Au"], "positions_angstrom": [[-7.447, -2.17, 5.5], [-13.403, -2.17, 5.5], [-13.403, -6.914, 5.5], [-7.447, 2.573, 5.5], [-9.093, -1.334, 5.678], [-9.093, -6.077, 5.678], [-15.049, -6.077, 5.678], [-3.137, -1.334, 5.678], [-11.757, -1.334, 5.678], [-11.757, -6.078, 5.678], [-5.801, 3.409, 5.678], [-5.801, -1.334, 5.678], [-10.425, -1.987, 6.356], [-10.425, -6.73, 6.356], [-4.469, 2.757, 6.356], [-4.469, -1.987, 6.356], [-10.424, -3.578, 6.511], [-16.38, -3.578, 6.511], [-4.469, 1.166, 6.511], [-10.424, 1.166, 6.511], [-7.447, -3.488, 6.859], [-13.402, -3.488, 6.859], [-13.402, -8.232, 6.859], [-7.447, 1.255, 6.859], [-11.864, 0.024, 7.341], [-11.864, -4.72, 7.341], [-17.819, -4.72, 7.341], [-5.908, 0.024, 7.341], [-8.986, -4.72, 7.342], [-14.941, -4.72, 7.342], [-3.03, 0.024, 7.342], [-8.986, 0.024, 7.342], [-10.424, -1.28, 7.875], [-10.424, -6.024, 7.875], [-4.469, 3.463, 7.875], [-4.469, -1.28, 7.875], [-7.446, -1.132, 8.245], [-7.446, -5.875, 8.245], [-13.402, -5.875, 8.245], [-1.491, -1.132, 8.245], [-7.446, -2.739, 8.363], [-13.402, -2.739, 8.363], [-13.402, -7.482, 8.363], [-7.446, 2.004, 8.363], [-8.743, -3.445, 9.05], [-14.699, -3.445, 9.05], [-2.788, 1.299, 9.05], [-8.743, 1.299, 9.05], [-6.149, -3.444, 9.05], [-12.104, -3.444, 9.05], [-12.104, -8.188, 9.05], [-6.149, 1.299, 9.05], [-10.422, -2.413, 9.618], [-10.422, -7.156, 9.618], [-4.467, 2.33, 9.618], [-4.467, -2.413, 9.618], [-7.45, -0.039, 10.235], [-7.446, -4.779, 10.241], [-13.398, -4.781, 10.237], [-1.489, -0.04, 10.233], [-9.133, -1.071, 10.748], [-9.125, -5.815, 10.744], [-15.083, -5.816, 10.739], [-3.18, -1.072, 10.738], [-11.718, -1.07, 10.748], [-11.708, -5.813, 10.74], [-5.756, 3.671, 10.738], [-5.766, -1.074, 10.739], [-10.426, -0.359, 11.454], [-10.418, -5.102, 11.449], [-16.376, -5.105, 11.447], [-4.473, -0.361, 11.442], [-10.416, -3.492, 11.516], [-10.414, -8.238, 11.508], [-4.471, 1.248, 11.511], [-4.473, -3.491, 11.511], [-7.454, -3.651, 11.934], [-13.394, -3.645, 11.914], [-1.48, 1.098, 11.902], [-7.446, 1.096, 11.913], [-5.99, -2.358, 12.483], [-11.941, -2.357, 12.483], [-11.93, -7.106, 12.472], [-5.991, 2.389, 12.468], [-8.906, -2.356, 12.482], [-14.857, -2.364, 12.477], [-14.848, -7.1, 12.462], [-8.908, 2.389, 12.47], [-10.424, -1.096, 12.952], [-10.415, -5.84, 12.947], [-16.374, -5.852, 12.941], [-4.475, -1.094, 12.942], [-7.449, -1.214, 13.286], [-13.406, -1.222, 13.296], [-13.387, -5.963, 13.27], [-7.448, 3.529, 13.268], [-7.445, -4.376, 13.446], [-13.391, -4.374, 13.424], [-1.48, 0.377, 13.418], [-7.458, 0.378, 13.428], [-8.791, -3.726, 14.121], [-14.743, -3.74, 14.086], [-2.827, 1.031, 14.069], [-8.809, 1.028, 14.074], [-6.095, -3.73, 14.099], [-12.044, -3.72, 14.084], [-12.035, -8.476, 14.07], [-6.118, 1.03, 14.102], [-10.427, -4.654, 14.48], [-16.37, -4.669, 14.473], [-4.469, 0.133, 14.434], [-10.421, 0.097, 14.486], [-19.132, -5.478, 16.975], [-22.328, -1.653, 16.931], [-19.582, -2.616, 16.96], [-21.499, -7.369, 16.969], [-24.658, -3.566, 16.941], [-21.898, -4.553, 17.085], [-23.898, -9.277, 16.982], [-27.083, -5.484, 16.966], [-24.283, -6.411, 16.967], [-26.317, -11.145, 16.959], [-29.5, -7.373, 16.932], [-26.678, -8.296, 16.938], [-28.724, -13.044, 17.04], [-31.874, -9.257, 16.973], [-29.092, -10.233, 17.001], [-20.226, -4.176, 19.383], [-17.469, -5.135, 19.376], [-20.65, -1.328, 19.348], [-22.634, -6.107, 19.39], [-19.839, -7.039, 19.341], [-23.024, -3.227, 19.371], [-25.025, -7.975, 19.338], [-22.23, -8.934, 19.36], [-25.404, -5.127, 19.337], [-27.385, -9.86, 19.355], [-24.612, -10.818, 19.339], [-27.798, -7.039, 19.341], [-29.793, -11.758, 19.383], [-26.998, -12.704, 19.364], [-30.185, -8.909, 19.35], [-21.341, -2.895, 21.712], [-18.561, -3.843, 21.712], [-15.782, -4.792, 21.712], [-23.723, -4.792, 21.712], [-20.944, -5.74, 21.712], [-18.164, -6.689, 21.712], [-26.105, -6.689, 21.712], [-23.326, -7.638, 21.712], [-20.547, -8.586, 21.712], [-28.488, -8.586, 21.712], [-25.708, -9.535, 21.712], [-22.929, -10.484, 21.712], [-30.87, -10.484, 21.712], [-28.091, -11.432, 21.712], [-25.311, -12.381, 21.712], [-19.223, -5.424, 24.079], [-22.4, -1.63, 24.079], [-19.62, -2.578, 24.079], [-21.606, -7.322, 24.079], [-24.782, -3.527, 24.079], [-22.002, -4.476, 24.079], [-23.988, -9.219, 24.079], [-27.164, -5.424, 24.079], [-24.385, -6.373, 24.079], [-26.37, -11.116, 24.079], [-29.546, -7.322, 24.079], [-26.767, -8.27, 24.079], [-28.752, -13.013, 24.079], [-31.929, -9.219, 24.079], [-29.149, -10.167, 24.079]]}, "structure_relaxed_by_DFT": {"cell_angstrom": [[-5.956, 4.743, 0.0], [-11.911, -9.486, 0.0], [0.0, 0.0, 29.579]], "elements": ["Mg", "Mg", "Mg", "Mg", "O", "O", "O", "O", "O", "O", "O", "O", "Si", "Si", "Si", "Si", "O", "O", "O", "O", "O", "O", "O", "O", "Mg", "Mg", "Mg", "Mg", "Mg", "Mg", "Mg", "Mg", "O", "O", "O", "O", "O", "O", "O", "O", "Si", "Si", "Si", "Si", "O", "O", "O", "O", "O", "O", "O", "O", "Mg", "Mg", "Mg", "Mg", "Mg", "Mg", "Mg", "Mg", "O", "O", "O", "O", "O", "O", "O", "O", "Si", "Si", "Si", "Si", "O", "O", "O", "O", "O", "O", "O", "O", "Mg", "Mg", "Mg", "Mg", "Mg", "Mg", "Mg", "Mg", "O", "O", "O", "O", "O", "O", "O", "O", "Si", "Si", "Si", "Si", "O", "O", "O", "O", "O", "O", "O", "O", "Mg", "Mg", "Mg", "Mg", "Au", "Au", "Au", "Au", "Au", "Au", "Au", "Au", "Au", "Au", "Au", "Au", "Au", "Au", "Au", "Au", "Au", "Au", "Au", "Au", "Au", "Au", "Au", "Au", "Au", "Au", "Au", "Au", "Au", "Au", "Au", "Au", "Au", "Au", "Au", "Au", "Au", "Au", "Au", "Au", "Au", "Au", "Au", "Au", "Au", "Au", "Au", "Au", "Au", "Au", "Au", "Au", "Au", "Au", "Au", "Au", "Au", "Au", "Au", "Au"], "positions_angstrom": [[-7.447, -2.17, 5.5], [-13.403, -2.17, 5.5], [-13.403, -6.914, 5.5], [-7.447, 2.573, 5.5], [-9.093, -1.334, 5.678], [-9.093, -6.077, 5.678], [-15.049, -6.077, 5.678], [-3.137, -1.334, 5.678], [-11.757, -1.334, 5.678], [-11.757, -6.078, 5.678], [-5.801, 3.409, 5.678], [-5.801, -1.334, 5.678], [-10.425, -1.987, 6.356], [-10.425, -6.73, 6.356], [-4.469, 2.757, 6.356], [-4.469, -1.987, 6.356], [-10.424, -3.578, 6.511], [-16.38, -3.578, 6.511], [-4.469, 1.166, 6.511], [-10.424, 1.166, 6.511], [-7.447, -3.488, 6.859], [-13.402, -3.488, 6.859], [-13.402, -8.232, 6.859], [-7.447, 1.255, 6.859], [-11.864, 0.024, 7.341], [-11.864, -4.72, 7.341], [-17.819, -4.72, 7.341], [-5.908, 0.024, 7.341], [-8.986, -4.72, 7.342], [-14.941, -4.72, 7.342], [-3.03, 0.024, 7.342], [-8.986, 0.024, 7.342], [-10.424, -1.28, 7.875], [-10.424, -6.024, 7.875], [-4.469, 3.463, 7.875], [-4.469, -1.28, 7.875], [-7.446, -1.132, 8.245], [-7.446, -5.875, 8.245], [-13.402, -5.875, 8.245], [-1.491, -1.132, 8.245], [-7.446, -2.739, 8.363], [-13.402, -2.739, 8.363], [-13.402, -7.482, 8.363], [-7.446, 2.004, 8.363], [-8.743, -3.445, 9.05], [-14.699, -3.445, 9.05], [-2.788, 1.299, 9.05], [-8.743, 1.299, 9.05], [-6.149, -3.444, 9.05], [-12.104, -3.444, 9.05], [-12.104, -8.188, 9.05], [-6.149, 1.299, 9.05], [-10.422, -2.413, 9.618], [-10.422, -7.156, 9.618], [-4.467, 2.33, 9.618], [-4.467, -2.413, 9.618], [-7.447, -0.039, 10.198], [-7.446, -4.781, 10.203], [-13.398, -4.784, 10.197], [-1.49, -0.039, 10.195], [-9.125, -1.068, 10.775], [-9.115, -5.815, 10.769], [-15.076, -5.819, 10.764], [-3.176, -1.072, 10.768], [-11.726, -1.07, 10.776], [-11.713, -5.812, 10.766], [-5.765, 3.671, 10.767], [-5.776, -1.077, 10.77], [-10.426, -0.364, 11.464], [-10.414, -5.11, 11.457], [-16.374, -5.112, 11.455], [-4.477, -0.368, 11.455], [-10.413, -3.499, 11.555], [-10.412, -8.245, 11.548], [-4.478, 1.241, 11.562], [-4.477, -3.498, 11.554], [-7.461, -3.674, 11.989], [-13.402, -3.665, 11.947], [-1.482, 1.078, 11.93], [-7.436, 1.074, 11.957], [-5.998, -2.362, 12.484], [-11.949, -2.359, 12.464], [-11.933, -7.111, 12.466], [-5.998, 2.395, 12.465], [-8.905, -2.357, 12.478], [-14.853, -2.368, 12.474], [-14.839, -7.099, 12.46], [-8.906, 2.387, 12.471], [-10.427, -1.113, 12.964], [-10.411, -5.854, 12.957], [-16.371, -5.864, 12.953], [-4.481, -1.106, 12.96], [-7.456, -1.231, 13.337], [-13.409, -1.242, 13.343], [-13.375, -5.974, 13.312], [-7.45, 3.515, 13.315], [-7.445, -4.395, 13.49], [-13.382, -4.383, 13.453], [-1.479, 0.368, 13.44], [-7.47, 0.364, 13.463], [-8.778, -3.743, 14.205], [-14.719, -3.756, 14.158], [-2.814, 1.034, 14.112], [-8.814, 1.028, 14.11], [-6.105, -3.748, 14.166], [-12.041, -3.709, 14.115], [-12.039, -8.482, 14.103], [-6.15, 1.016, 14.194], [-10.435, -4.667, 14.453], [-16.367, -4.675, 14.449], [-4.466, 0.14, 14.406], [-10.416, 0.077, 14.462], [-19.075, -5.51, 16.832], [-22.282, -1.685, 16.82], [-19.565, -2.642, 16.762], [-21.427, -7.418, 16.805], [-24.569, -3.588, 16.722], [-21.827, -4.613, 17.006], [-23.867, -9.311, 16.85], [-27.035, -5.514, 16.869], [-24.206, -6.435, 16.818], [-26.303, -11.166, 16.809], [-29.501, -7.419, 16.763], [-26.641, -8.308, 16.744], [-28.723, -13.079, 16.953], [-31.878, -9.276, 16.806], [-29.081, -10.279, 16.916], [-20.189, -4.175, 19.201], [-17.457, -5.164, 19.204], [-20.635, -1.338, 19.154], [-22.62, -6.147, 19.208], [-19.821, -7.059, 19.138], [-23.02, -3.252, 19.179], [-25.037, -7.971, 19.134], [-22.217, -8.949, 19.175], [-25.371, -5.121, 19.14], [-27.37, -9.854, 19.158], [-24.612, -10.826, 19.148], [-27.803, -7.064, 19.141], [-29.812, -11.772, 19.207], [-26.987, -12.702, 19.179], [-30.194, -8.909, 19.158], [-21.37, -2.876, 21.472], [-18.59, -3.825, 21.472], [-15.811, -4.774, 21.472], [-23.752, -4.774, 21.472], [-20.973, -5.722, 21.472], [-18.194, -6.671, 21.472], [-26.134, -6.671, 21.472], [-23.355, -7.619, 21.472], [-20.576, -8.568, 21.472], [-28.517, -8.568, 21.472], [-25.737, -9.517, 21.472], [-22.958, -10.465, 21.472], [-30.899, -10.465, 21.472], [-28.12, -11.414, 21.472], [-25.34, -12.362, 21.472], [-19.252, -5.406, 23.839], [-22.429, -1.611, 23.839], [-19.649, -2.56, 23.839], [-21.635, -7.303, 23.839], [-24.811, -3.509, 23.839], [-22.032, -4.457, 23.839], [-24.017, -9.2, 23.839], [-27.193, -5.406, 23.839], [-24.414, -6.354, 23.839], [-26.399, -11.098, 23.839], [-29.576, -7.303, 23.839], [-26.796, -8.252, 23.839], [-28.781, -12.995, 23.839], [-31.958, -9.2, 23.839], [-29.178, -10.149, 23.839]]}, "run_times": ["search of a film's placings with PET-MAD (172 atoms): 110 s on 16 vCPUs (AMD EPYC).", "r²SCAN+rVV10 relaxation of a slab, 5 runs (60 to 172 atoms): 78 to 454 s each on 16 vCPUs (AMD EPYC, Intel Xeon).", "r²SCAN+rVV10 levels of a slab (172 atoms): 232 s on 16 vCPUs (Intel Xeon)."]}